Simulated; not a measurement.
{"formula": "Na3Ca3GaP4", "space_group": "P6_3mc", "property": "surface energy and band edges", "of": {"face": "(0 0 0 1)", "terminations": ["half a plane of Ca, with 3 Na at 1.21 Å beneath it as cut", "half a plane of Ca, with Ga at 0.85 Å beneath it as cut"]}, "method": {"name": "r²SCAN on a slab", "program": "dft"}, "notes": ["The cut leaves half of one plane on each side, and a face that ends in a whole plane can have very different values.", "The cut breaks 10.3 Ca–P (2.96 to 3.16 Å), 4.1 Na–P (2.94 Å) and 1.4 Ga–P (2.45 Å) bonds per nm², besides 2.1 Ca–P (3.42 Å) contacts, for the two new faces together.", "The slab's two sides differ, so its energy and stress are their means, and any pair of numbers is in the order of the terminations.", "The slab is bare and stoichiometric. A learned potential (PET-OMat) chose its cut and starting positions, from which r²SCAN relaxed it, with its middle held.", "The remaining notes are on the crystal's structure and ground state.", "The gap in r²SCAN is typically 20 to 30% too narrow, by our tests."], "caution": "Some of these results are doubtful; see the notes after them.", "values": {"mean_surface_energy_J_per_m2": null, "ionisation_energy_eV": null, "electron_affinity_eV": null}, "structure": {"cell": {"a": 9.15, "c": 7.017}, "sites": [["Na", "6c", 0.1364, 0.8636, 0], ["Ca", "6c", 0.4757, 0.5243, 0.3272], ["Ga", "2b", "1/3", "2/3", 0.7064], ["P", "2b", "1/3", "2/3", 0.0551], ["P", "6c", 0.1913, 0.8087, 0.5998]], "relaxed_in": "r²SCAN", "starting_structure": "a measured one from the Crystallography Open Database", "slab": {"atoms": 132, "thickness_A": 21.1, "surface_cell": {"a": 9.15, "b": 15.85, "gamma": 90.0}}}, "ground_state": {"method": "r²SCAN", "program": "dft", "energy_above_hull_meV_per_atom": 0, "magnetic_order": "none"}, "notes_on_the_results": {"notes": ["More than 3.5 Å below the face, neighbouring atoms move 0.5 Å against each other as the slab relaxes, so it may no longer be a piece of this crystal. So its figures are unreliable, and none is given as a value."], "on_the_method": {"known_error": "None applies, since it gives no value."}}, "run_times": {"this_property": ["The learned potential PET-OMat, first guess at the structure, which DFT may not use (22 atoms): 7 s on 4 vCPUs (AMD EPYC).", "The learned potential PET-OMat, screening and relaxations of candidate slabs, 3 runs (at most 128 atoms): from 70 s (1 face) to 5.3 min (12 faces) on 16 vCPUs, summing to 8.2 min.", "r²SCAN relaxation in a fixed cell, 6 runs (cell with vacuum): from 34 s (44 atoms, 6 k-points, 5 steps) to 7.8 min (132 atoms, 6 k-points, 6 steps) on 16 vCPUs (Intel Xeon), summing to 15 min.", "r²SCAN single point, 14 runs: from 21 s (44 atoms, 9 k-points, cell with vacuum) to 16 min (132 atoms, 24 k-points, cell with vacuum) on 16 vCPUs, summing to 40 min.", "r²SCAN single point, 5 runs: from 26 s (22 atoms, 36 k-points) to 96 s (44 atoms, 4 k-points, cell with vacuum) on 4 vCPUs (Intel Xeon), summing to 4.5 min.", "r²SCAN single point with band energies, 3 runs (bands at 14 k-points, cell with vacuum): from 91 s (66 atoms, 9 k-points) to 13 min (132 atoms, 8 k-points) on 16 vCPUs (Intel Xeon), summing to 25 min.", "r²SCAN single point with band energies, 2 runs (22 atoms, bands at 1 k-point): 29 s (3×3×3 k-mesh) and 35 s (36 k-points) on 4 vCPUs (Intel Xeon).", "HSE06 single point, 3 runs: from 41 s (22 atoms, 36 k-points) to 2.5 min (66 atoms, 2 k-points, cell with vacuum) on 16 vCPUs (Intel Xeon), summing to 4.3 min.", "Together these used 25 vCPU-hours.", "These runs were for 4 cuts of its faces together."]}}